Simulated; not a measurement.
{"formula": "Zn2BeO3", "space_group": "Imm2", "property": "point defect", "of": {"defect": "Li on Be's site"}, "method": {"name": "HSE06 supercell at one k-point, with the atoms held where r²SCAN left them after a search in PBEsol, and corrected for its size", "program": "VASP 6.6.1, with our DFT code for the band gap and the permittivities, and pydefect 0.10.1 for the correction", "known_error": "Only two deep acceptors' levels were checked, which were 0.06 and 0.13 eV deeper than measured; it binds localised holes less deeply than our study in r²SCAN, by up to 2 eV in the widest gaps."}, "notes": ["Charges from +1 to −1 were calculated, in a supercell of 96 atoms whose images lie 10.6 Å apart. There, at one mean-value k-point, away from Γ, VASP relaxed nine defect structures with PBEsol, and then, with r²SCAN, the best at each charge that the defect held. A relaxation stops, often at its first step in the second functional, once it is predicted to gain under 4 meV more in the first or 8 meV in the second, and that gain is counted. One that runs out of steps may have up to 50 meV left. The size correction (after Kumagai and Oba) uses a static permittivity of 8.0 to 10.5 by axis.", "Only the nearest neighbours are listed, so longer bonds may be left out.", "The remaining notes are on the crystal's structure and ground state.", "The gap of an oxide of Zn, Cd, In or tetravalent Sn in r²SCAN is often half the real one."], "caution": "Some of these results are doubtful; see the notes after them.", "structure": {"cell": {"a": 2.985, "b": 9.104, "c": 4.371}, "sites": [["Zn", "4d", 0, 0.3382, 0], ["Be", "2a", 0, 0, 0.0028], ["O", "2b", 0, 0.5, 0.298], ["O", "4d", 0, 0.1483, 0.2114]], "relaxed_in": "r²SCAN", "starting_structure": "a calculated one from the Alexandria database"}, "values": {"host_band_gap_eV": 3.57, "stable_charges": [0, -1], "further_charges_may_be_stable": true, "transition_levels": [{"charges": "0/-1", "above_valence_band_eV": null, "below_conduction_band_eV": null}]}, "ground_state": {"method": "r²SCAN", "program": "our DFT code", "energy_above_hull_meV_per_atom": 64, "magnetic_order": "none"}, "notes_on_the_results": {"notes": ["VASP then ran HSE06 on three of the defect's structures and on the perfect cell, with the atoms held. Those are the states that were stable in r²SCAN or might become so, and the hybrid hasn't tested any other charge. The valence-band top is the perfect cell's highest level, moved by r²SCAN's step from its k-point to the true top, and the gap of 3.6 eV is HSE06's by our DFT code.", "As the Fermi level rises through the gap, the defect's charge goes from 0 to −1. (0/−1) isn't settled: at a charge of 0, the study in r²SCAN, with self-interaction taken out, traps its hole, and the hybrid binds it less than that study does, and by under 0.6 eV if at all, on a structure from that study. Whatever that state's energy, the charges +1 and −1 cross 0.14 eV above the valence-band top and 3.43 eV below the conduction-band bottom, so the acceptor level is at least that deep. It isn't known whether the defect can turn positive.", "Counting from the valence-band top, the study from r²SCAN's energies, in the same gap, has (0/−1) at 0.67 eV. That study's energy at a charge of 0 isn't plain r²SCAN's, whose self-interaction tends to spread a carrier. The trapped hole's energy is taken from its orbital, as calculated in the same structure without that carrier.", "At a charge of −1, it has 4 O at 1.85 to 1.99 Å, where Be had 4 O at 1.63 to 1.74 Å.", "At a charge of +1, HSE06 leaves a force of 1.1 eV/Å, net of any in the perfect cell, on an atom of a localised state that misses being stable by 0.01 eV, so that state might gain up to some tenths of an eV by relaxing. With self-interaction taken out, the study in r²SCAN traps a hole 0.67 eV from the valence-band top, at a charge of 0. Methods can differ by half an eV or more on such a carrier, even on one structure.", "These further numbers aren't settled. A state at a charge of 0 isn't counted, since a carrier is bound less than in r²SCAN with its self-interaction taken out. If it is counted, then by HSE06's own states, at +1, 0 and −1, (0/−1) lies 0.29 eV above the valence-band top. The energy of so spread a hole depends on the cell. At its one k-point, the perfect crystal's highest filled level lies 0.27 eV below the valence-band top, and the hole gains up to 0.14 eV by exchange with itself.", "No starting structure put a second hole into the first one's distortion, so a state with two may lie lower than any here, which would deepen its level or add one.", "HSE06 often makes so wide a gap too narrow, by a few tenths of an eV or, in the widest, by over 2 eV, so levels may lie further from one edge or both than is given, and one just inside the true gap may be missed."]}, "run_times": {"this_property": ["Our DFT code, r²SCAN single point (6 atoms, 144 k-points): 5 s on 4 vCPUs (Intel Xeon 6975P-C).", "Our DFT code, HSE06 single point (6 atoms, 144 k-points): 10 s on 16 vCPUs (AMD EPYC).", "Our DFT code, r²SCAN single point with band energies (6 atoms, 384 k-points, bands at 4 k-points): 4 s on 4 vCPUs (AMD EPYC).", "Our DFT code, r²SCAN DFPT Γ-point phonons, permittivity and Born charges with their ground state (6 atoms, 243 k-points, further k-points of its own for the field's response): 36 s on 4 vCPUs (Intel Xeon 6975P-C).", "pydefect, finite-size charge corrections, 17 runs: 2 to 4 s each on 4 vCPUs (AMD EPYC), summing to 48 s.", "Its runs, timed or not, include those on the perfect crystal, and the semilocal search for the defect's structures."]}}